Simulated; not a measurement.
{"formula": "NaCu(SO4)F", "space_group": "C2/c", "property": "band gap and magnetic moments under pressure", "method": {"name": "r²SCAN, from cells of slightly less and more volume with the shape and atoms relaxed, at 0 K", "program": "dft", "known_error": "In our tests of r²SCAN on nine mostly stiff crystals without moments, the gap's dE/d ln V was on average 1.0 eV from the measured one and its dE/dP 7 meV per GPa, though a soft crystal's error per GPa can be many times that, and those tests say nothing of a magnet's slopes."}, "notes": ["The remaining notes are on the crystal's structure and ground state.", "r²SCAN can choose the wrong magnetic order, or give one to a crystal that really has none."], "caution": "Some of these results are doubtful; see the notes after them.", "values": {"gap_slope_with_pressure_meV_per_GPa": -34.7, "gap_slope_with_log_volume_eV": 1.78, "least_direct_gap_slope_with_log_volume_eV": null, "log_moment_slope_with_log_volume": 0.06, "hydrostatic_bulk_modulus_GPa": 51.4}, "structure": {"cell": {"a": 6.784, "b": 8.517, "c": 6.839, "beta": 109.41}, "sites": [["Na", "4e", 0, 0.3508, 0.25], ["Cu", "4a", 0, 0, 0], ["S", "4e", 0, 0.6985, 0.25], ["O", "8f", 0.1148, 0.1982, 0.6453], ["O", "8f", 0.1488, 0.4006, 0.9059], ["F", "4e", 0, 0.0926, 0.25]], "relaxed_in": "r²SCAN", "starting_structure": "a calculated one from the Materials Project"}, "ground_state": {"method": "r²SCAN", "program": "dft", "energy_above_hull_meV_per_atom": 0, "band_gap_eV": 1.65, "magnetic_order": "antiferromagnetic"}, "notes_on_the_results": {"notes": ["With 2% less and more volume (steps of 0.02 in ln V), and the shape and atoms relaxed, in the same magnetic order, the pressure changes by +1.11 and −0.95 GPa, which is a bulk modulus of 51.4 GPa. Each 1% of volume changes a by 0.57%, b by 0.15% and c by 0.25%, and the angles too.", "The r²SCAN gap changes by −38 meV when squeezed and by +33 meV when stretched, so dE/d ln V is 1.78 eV and dE/dP is −34.7 meV per GPa.", "The least direct gap changes by −48 meV when squeezed and by +36 meV when stretched. Those make no single slope. The squeezed side alone gives a dE/d ln V of 2.42 eV and the stretched side 1.81, and neither counts as a result.", "The integral of the spin density's size, which is 0.12 μB per atom, changes by −0.15% when squeezed and by +0.10% when stretched, so d ln m/d ln V is 0.06.", "The remaining notes are on the crystal's structure and ground state.", "Without a U, the gap in r²SCAN of a compound with moments on an open d shell can be several times too narrow."]}, "run_times": {"this_property": ["r²SCAN relaxation in a fixed cell, 9 runs (16 atoms, 245 k-points, spin-polarised): from 28 s (1 step) to 69 s (5 steps) on 16 vCPUs (AMD EPYC), summing to 7.3 min.", "r²SCAN single point with band energies, 3 runs (16 atoms, 245 k-points, spin-polarised): from 32 s to 37 s (both of those: bands at 86 k-points) on 16 vCPUs (AMD EPYC), summing to 1.7 min.", "Together these used 2.4 vCPU-hours."]}}